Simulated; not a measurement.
{"formula": "Al2SiSe", "space_group": "I-42d", "property": "second-order optical susceptibility", "method": {"name": "r²SCAN perturbation theory to third order, for the electrons at low frequency with the ions held", "program": "The DFT code, with our own scripts for the figures over directions", "known_error": "In our tests on CdTe, ZnGeP₂, GaAs and ZnO, whose gaps in r²SCAN are under 1.5 eV, the largest entries were 1.2, 1.2, 1.35 and 3.2 times those measured with infrared light (ZnO's by Zu et al., arXiv:2304.14532), and a smaller entry was far rougher."}, "notes": ["The response has local fields but no excitons, and keeps r²SCAN's own gap, which is about 1.5 eV on its k-mesh, though a mesh can miss the band edges.", "d is half of χ⁽²⁾, in Voigt's notation with x, y and z along a, b and c. Symmetry, and Kleinman's at low frequency, gives the entries that aren't listed, and all change sign in the inverted crystal.", "A powder's d is Kurtz and Perry's root mean square over orientations, which ignores phase matching. The largest d is a size, without its sign.", "Miller's ratio is the powder's d over the cube of the mean linear susceptibility.", "A direction in square brackets is a lattice vector's.", "The remaining notes are on the crystal's structure and ground state.", "The gap in r²SCAN is typically 20 to 30% too narrow, by our tests."], "values": {"powder_d_pm_per_V": 35.5, "largest_d_with_pump_and_harmonic_polarised_alike_pm_per_V": 48.5, "light_polarised_for_that_d": "along [221]", "d_pm_per_V": {"d14": -42.0}, "refractive_indices_for_light_polarised": {"across c": 2.971, "along c": 3.028}, "miller_ratio_pm_per_V": 0.071}, "structure": {"cell": {"a": 5.702, "c": 11.528}, "sites": [["Al", "8d", 0.2298, 0.25, 0.125], ["Si", "4a", 0, 0, 0], ["Se", "4b", 0, 0, 0.5]], "relaxed_in": "r²SCAN", "starting_structure": "a calculated one from the Alexandria database"}, "ground_state": {"method": "r²SCAN", "program": "dft", "energy_above_hull_meV_per_atom": 71, "magnetic_order": "none"}, "run_times": {"this_property": ["r²SCAN DFPT Raman tensors and χ⁽²⁾ with their ground state (8 atoms, 4×4×4 k-mesh, 9×9×9 k-mesh for the density and further k-points of its own for the field's response): 2.1 min on 16 vCPUs (AMD EPYC)."]}}